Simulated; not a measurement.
{"formula": "YPdBi", "space_group": "F-43m", "property": "point defect", "of": {"defect": "Sb on Bi's site"}, "method": {"name": "r²SCAN supercell at one k-point, searched from several starting structures in PBEsol, corrected for its size, and set against HSE06's band edges", "program": "VASP 6.6.1, with our DFT code for the band edges and the permittivity, and pydefect 0.10.1 for the correction", "known_error": "This sort of defect wasn't checked systematically, but donors' levels deeper than 0.1 eV were 0.4 eV from measured ones on average, and anion vacancies' 0.6 eV; formation energies were 0.5 eV off for Schottky and Frenkel pairs, nearly all in halides, and a like calculation of neutral oxygen vacancies was 0.8 eV off."}, "notes": ["Charges from +2 to −2 were calculated, in a supercell of 48 atoms whose images lie 11.6 Å apart. There, at one mean-value k-point, away from Γ, VASP relaxed 13 defect structures with PBEsol, and then, with r²SCAN, the best at each charge that the defect held. A relaxation stops, often at its first step in the second functional, once it is predicted to gain under 4 meV more in the first or 8 meV in the second, and that gain is counted. One that runs out of steps may have up to 50 meV left. The size correction (after Kumagai and Oba) uses a static permittivity of 19.9, from our DFT code's perturbation theory with r²SCAN. That functional gives this crystal a direct gap of only 0.18 eV, so the permittivity is a rough one, from a coarse k-mesh that avoids the points of high symmetry.", "An electron that might trap itself beside it wasn't sought. Only the nearest neighbours are listed, so longer bonds may be left out.", "The remaining notes are on the crystal's structure and ground state.", "The ground state's two gaps alone don't show whether spin–orbit coupling has inverted the bands.", "Without spin–orbit coupling, the gap in r²SCAN of a compound of Pb, Bi or Po can be far wider than the real one, as it is in PbTe and Bi₂Te₃.", "With spin–orbit coupling a gap in r²SCAN is usually too narrow, unless the bands are inverted, so it needn't be nearer the real one than the gap without."], "values": {"host_band_gap_eV": 0.3, "stable_charges": [0], "transition_levels": [], "formation_energy_with_fermi_level_at_valence_band_top_eV": {"0": -0.05}, "formation_energy_with_fermi_level_in_mid_gap_eV": -0.05, "growth_for_these_energies": {"favours_the_defect": "most", "chemical_potentials_from_elements_at_0_K_eV": {"Sb": -0.57, "Bi": 0.0}, "in_equilibrium_with": ["solid Y₂Pd₂BiSb from OQMD"]}}, "structure": {"cell": {"a": 6.686}, "sites": [["Y", "4a", 0, 0, 0], ["Pd", "4c", 0.25, 0.25, 0.25], ["Bi", "4b", 0.5, 0.5, 0.5]], "relaxed_in": "r²SCAN", "starting_structure": "a calculated one from the Materials Project"}, "ground_state": {"method": "r²SCAN", "program": "our DFT code", "energy_above_hull_meV_per_atom": 0, "magnetic_order": "none"}, "notes_on_the_results": {"notes": ["Aligned by the mean electrostatic potential, HSE06's valence-band top lies 0.10 eV below r²SCAN's, and its conduction-band bottom 0.04 eV above r²SCAN's, whose gap is 0.17 eV with the supercell's settings. These values leave out spin–orbit coupling, which narrows the ground state's gap by 0.12 eV. Unless it is said below, a deep level stays put while those edges move, so its depth changes by that edge's shift.", "The defect is neutral at every Fermi level, with no level in the gap.", "At a charge of 0, it has 4 Pd at 2.83 Å and 6 Y at 3.33 Å, where Bi had 4 Pd at 2.90 Å and 6 Y at 3.34 Å.", "When neutral it costs about nothing, so it mixes freely with the host."]}, "run_times": {"this_property": ["Our DFT code, r²SCAN single point (3 atoms, 5×5×5 k-mesh): 5 s on 4 vCPUs (AMD EPYC).", "Our DFT code, HSE06 single point with band energies, 4 runs (3 atoms, 6×6×6 k-mesh): from 14 s (bands at 1 k-point) to 19 s (bands at 2 k-points) on 16 vCPUs (AMD EPYC), summing to 68 s.", "Our DFT code, r²SCAN single point with band energies (3 atoms, 6×6×6 k-mesh, bands at 4 k-points): 6 s on 4 vCPUs (AMD EPYC).", "Our DFT code, r²SCAN DFPT permittivity and Born charges with their ground state (3 atoms, 5×5×5 k-mesh): 35 s on 4 vCPUs (AMD EPYC).", "Our DFT code, r²SCAN DFPT Γ-point phonons with their ground state (3 atoms, 5×5×5 k-mesh): 47 s on 4 vCPUs (AMD EPYC).", "pydefect, finite-size charge corrections, 12 runs: 2 s each on 4 vCPUs (Intel Xeon), summing to 24 s.", "Its runs, timed or not, include those on the perfect crystal, and any on an element, but not those behind its hull of competing phases."]}}